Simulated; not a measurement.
{"guest": "Br", "face": "ScSi(010)", "about": "Br in place of Sc, from the face inwards. That bears on whether it gathers at the face of a growing film of ScSi, or is buried in it. The face was cut from the crystal with a = 3.98, b = 9.87, c = 3.66 Å, with Sc outermost.", "method": "Plane-wave PAW DFT in VASP 6.6.1, with its usual datasets at 450 eV. rev-vdW-DF2 made the structures, from the proposals of the learned potential PET-MAD. RPBE, BEEF-vdW and r²SCAN+rVV10 are single points on those, with all lengths scaled to each one's own lattice. The face is an ideal one, in a small cell with no other defect, and energies are electronic unless they say otherwise. The slab is Sc24Si24, 12.5 Å thick with its lowest 16 atoms held, in a cell of 0.58 nm² by 26.1 Å. Its k-mesh is 3×3 for structures and 4×4 shifted for energies, which are extrapolated from a Gaussian smearing of 0.2 eV, and have a dipole correction. The slab's runs have no spin, and each state was tested for a magnet from one start in rev-vdW-DF2. Against rev-vdW-DF2's, lengths are +1.2% in RPBE, +0.1% in BEEF-vdW, +0.2% in r²SCAN+rVV10. The guest is counted from HBr less ½ H2, in the gas, and the atom that it replaces from solid Sc, which needn't be in equilibrium with this compound.", "search": "One Sc atom was replaced in each of 3 of its planes. At each site, PET-MAD relaxed 32 starts up to 1.5 Å off the site, and DFT the lowest one or two that stayed within 2.4 Å of it and left the other atoms on theirs. Any structure in which whole planes of the film had slid was set aside, even if lower, since these values are for the unfaulted film. The guest may be lower between the atoms, on top of the face, or where a neighbour has filled the site, none of which is sought here, and nor is any barrier.", "known_errors": ["Our check against measurements, mostly quoted ones, had only lone atoms in pure metals, with no halogen and only two on a lattice site. It added the interstitials' zero-point energies. For the deepest H's energy against the enthalpy of solution in the bulk, in 14 cases (H), rev-vdW-DF2 was off by a mean 0.11 eV (24% of their mean size), and by 21% in the changes between them, which met our mark. The first figure is 42% in RPBE, 52% in BEEF-vdW and 23% in r²SCAN+rVV10. For the face's state against the deepest, beside the enthalpy of segregation, in 15 cases (C, S, Si and H), rev-vdW-DF2 was off by a mean 0.29 eV (23% of their mean size), and by 56% in the changes between them, which missed our mark. The first figure is 25% in RPBE, 25% in BEEF-vdW and 30% in r²SCAN+rVV10. Those on a lattice site were off by 0.70 eV (50%) and 0.75 eV (79%), against measurements that we had marked beforehand as weak.", "In random samples, the differences between a case's states and tops moved by a mean 0.01 eV (1% of their mean size) and at most 0.10 eV, in 174 cases, with two more k-points each way in rev-vdW-DF2. Lone atoms' formation energies then moved by a mean 0.01 eV (1% of their mean size) and at most 0.14 eV, in 171 cases. The Bader charges' grid wasn't tested.", "Our DFT code, a second code with its own datasets, differed on the energies between states and tops by a mean 0.02 eV (1% of their mean size) and at most 0.14 eV, in 122 cases, and in r²SCAN+rVV10 by a mean 0.02 eV (1% of their mean size) and at most 0.15 eV, in 122 cases. It didn't repeat the formation energies.", "On lattice sites, a larger slab moved those differences in rev-vdW-DF2 by a mean 0.11 eV (13% of their mean size) and at most 0.53 eV, in 18 cases, and the formation energies by a mean 0.09 eV (5% of their mean size) and at most 0.59 eV, in 20 cases.", "Between the atoms, a larger slab moved those differences in rev-vdW-DF2 by a mean 0.08 eV (4% of their mean size) and at most 0.37 eV, in 9 cases, and the formation energies by a mean 0.05 eV (4% of their mean size) and at most 0.20 eV, in 9 cases.", "With three times the starts, on the same potential, 1 of 119 states and 1 of 15 tops were new or over 0.05 eV lower."], "sites": [{"site_under_the_outermost_atoms_Å": 0.0, "outcome": "No minimum was found with the guest on that site. DFT's starts ended 2 with the guest over 2.4 Å from the site."}, {"site_under_the_outermost_atoms_Å": 2.6, "the_guest_lies": "beside or over the vacancy, rather than in it", "formation_energy_eV": {"rev-vdW-DF2": 3.58, "RPBE": 4.11, "BEEF-vdW": 3.9, "r²SCAN+rVV10": 3.93, "range": "0.53 eV, 14% of their mean size", "signs": "agree"}, "energy_over_that_at_4.8_Å_eV": {"rev-vdW-DF2": 0.06, "RPBE": 0.06, "BEEF-vdW": 0.04, "r²SCAN+rVV10": 0.04, "range": "0.02 eV, of values near zero", "signs": "agree"}, "in_rev-vdW-DF2": {"move_off_the_site_Å": 0.8, "height_over_the_clean_face's_outermost_atoms_Å": -3.43, "nearest_neighbours_Å": {"Si": [2.42], "Sc": [2.95]}, "bader_charge_e": -0.75, "largest_move_of_a_film_atom_Å": 0.46, "it_and_its_neighbours_Å": "Br 0.00 0.00 -3.43; Si 0.00 0.00 -5.85; Sc 1.93 -1.79 -4.76"}}, {"site_under_the_outermost_atoms_Å": 4.8, "the_guest_lies": "beside or over the vacancy, rather than in it", "formation_energy_eV": {"rev-vdW-DF2": 3.53, "RPBE": 4.05, "BEEF-vdW": 3.85, "r²SCAN+rVV10": 3.89, "range": "0.52 eV, 14% of their mean size", "signs": "agree"}, "in_rev-vdW-DF2": {"move_off_the_site_Å": 0.92, "height_over_the_clean_face's_outermost_atoms_Å": -3.9, "nearest_neighbours_Å": {"Si": [2.48], "Sc": [2.92, 2.92, 2.93, 2.93]}, "bader_charge_e": -0.75, "largest_move_of_a_film_atom_Å": 0.66, "it_and_its_neighbours_Å": "Br 0.00 0.00 -3.90; Si 0.00 -0.02 -1.42; Sc 1.91 1.78 -2.59; Sc -1.91 1.78 -2.59; Sc 1.91 -1.80 -2.59; Sc -1.91 -1.80 -2.59"}}], "doubts": ["Some of these results are doubtful; see the notes after them."], "notes_on_the_results": {"doubts": ["The state at 2.6 Å may be a magnet, as its test with spin gave no usable energy.", "The state at 4.8 Å may be a magnet, as its test with spin gave no usable energy.", "The state at 4.8 Å isn't the lowest that was found. A structure with one of the film's atoms moved by over 1.5 Å lies 0.99 eV lower, in rev-vdW-DF2 on the structures' mesh, and such structures weren't sought for themselves."]}, "run_times": ["rev-vdW-DF2 single points on a crystal at several volumes in VASP, 2 runs (2 to 4 atoms): 442 to 665 s each on 16 vCPUs (AMD EPYC).", "RPBE single points on a crystal at several volumes in VASP, 2 runs (2 to 4 atoms): 56 to 237 s each on 16 vCPUs (AMD EPYC).", "BEEF-vdW single points on a crystal at several volumes in VASP, 2 runs (2 to 4 atoms): 589 to 801 s each on 16 vCPUs (AMD EPYC, Intel Xeon).", "r²SCAN+rVV10 single points on a crystal at several volumes in VASP, 2 runs (2 to 4 atoms): 231 to 716 s each on 16 vCPUs (AMD EPYC, Intel Xeon).", "a search with the learned potential PET-MAD, 4 runs (48 atoms): 39 to 92 s each on 16 vCPUs (AMD EPYC).", "rev-vdW-DF2 relaxation of a slab in VASP, with the learned potential PET-MAD choosing the steps, 7 runs (48 atoms): 479 to 2,434 s each on 16 vCPUs (AMD EPYC, Intel Xeon).", "rev-vdW-DF2 single point on a slab in VASP, with Bader's charges by critic2, 3 runs (48 atoms): 404 to 691 s each on 16 vCPUs (Intel Xeon).", "RPBE, BEEF-vdW and r²SCAN+rVV10 single points on a slab in VASP, 3 runs (48 atoms): 844 to 1,517 s each on 16 vCPUs (AMD EPYC).", "rev-vdW-DF2 test for spin in VASP, 3 runs (48 atoms): 1,075 to 1,340 s each on 16 vCPUs (Intel Xeon).", "rev-vdW-DF2 relaxation of a molecule, and its single points in four functionals, in VASP, 2 runs (2 atoms): 132 to 145 s each on 16 vCPUs (AMD EPYC)."]}